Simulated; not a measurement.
{"material": "amorphous Si₈₂Mg₁₈ oxynitride with 14% N", "family": "silicate glasses and oxynitrides", "design": {"base": "Si", "second": "Mg", "second_percent": 18, "third": null, "third_percent": 0, "fourth": null, "fourth_percent": 0, "nitrogen": 14}, "nominal_atomic_percent": {"Mg": 6.66, "N": 8.82, "O": 54.16, "Si": 30.36}, "method": "One cell of this glass, which learned potentials quenched from the melt and DFT then relaxed. One cell's values scatter about the glass's. Springs kept the hot anions from pairing. So fast a quench leaves more disorder than a real glass has, and the composition may really crystallise or unmix. VASP then calculated the cells in r²SCAN+rVV10 at one k-point, without spin. A cell counts as relaxed if no force is over 0.15 eV/Å. A learned potential proposes how the ions follow a strain or a field, and directions in which it slides are pinned. That can leave one cell's modulus a fifth too high. The moduli are Voigt's averages, an upper bound. Neighbours are counted within 1.32 times the cation's usual distance to its three nearest anions, and their means are over the cations. The mean bond length averages each kind of bond's median. The formation energy is from the elements' crystals and molecules, whose runs had their own cutoff and k-meshes, with no correction. The electrons' responses are plain r²SCAN's. The spectrum is of independent electrons on a finer mesh, with the empty bands raised by HSE06's shift. Tauc's line is fitted where α is 30,000 to 200,000 per cm, and no gap is given where it ends well below the cells' lowest transitions. The index is at 633 nm, from ε∞ in a finite field, with that spectrum's dispersion.", "check_against_measurements": {"summary": "Against measurements on dense films and bulk glasses of oxides and oxynitrides, this method's mean error, and its root-mean-square error in a change, were: density 1% low and 5% (45 cases); Young's modulus 18% low and 21% (29 cases); index 1% high and 3% (34 cases); dielectric constant κ 3% low and 37% (76 cases); Tauc gap 13% low and 23% (31 cases, and 1 with no value). Over amorphous materials of all sorts, they were 1% high and 2% for 50 bond lengths, and 1% high and 13% for 53 coordination numbers. No formation energy or thermal conductivity was compared.", "properties": {"density": {"bar": "met", "least_change_taken_as_resolved": "12%"}, "Young's modulus": {"bar": "missed, with an error in a change of 21% (23% among films), against a bar of 11% and 64% for predicting no change", "least_change_taken_as_resolved": "26%"}, "refractive index": {"bar": "missed, with an error in a change of 4.1% among films, against a bar of 3.5% and 19% for predicting no change", "least_change_taken_as_resolved": "7%"}, "dielectric constant κ": {"bar": "missed, with an error in a change of 37% (45% among films), against a bar of 15% and 90% for predicting no change", "least_change_taken_as_resolved": "45%"}, "Tauc gap": {"bar": "missed, with an error in a change of 23%, against a bar of 9% and 39% for predicting no change", "least_change_taken_as_resolved": "26%"}, "mean bond length": {"bar": "missed, with an error in a change of 2.7% among films, against a bar of 2% and 22% for predicting no change", "least_change_taken_as_resolved": "4%"}, "mean coordination number": {"bar": "missed, with an error in a change of 13% (15% among films), against a bar of 10% and 69% for predicting no change", "least_change_taken_as_resolved": "17%"}}}, "atoms_in_the_cell": {"Mg": 6, "N": 8, "O": 52, "Si": 29}, "density_g_per_cm3": 2.681, "youngs_modulus_gpa": 116.622, "mean_coordination": 4.086, "mean_bond_length_angstrom": 1.719, "formation_energy_ev_per_atom": -2.7, "static_dielectric_constant": 5.893, "refractive_index": 1.612, "tauc_gap_ev": 6.529, "bulk_modulus_gpa": 75.3, "shear_modulus_gpa": 46.954, "electronic_dielectric_constant": 2.56, "hse06_gap_between_levels_at_gamma_ev": 4.992, "failures": [], "structure_from_the_learned_potential": {"cubic_cell_side_angstrom": 10.573, "positions_angstrom": {"Mg": [[6.337, 1.596, 5.016], [3.485, 7.659, 0.934], [7.659, 4.835, 5.077], [5.026, 7.259, 3.607], [8.157, 2.83, 7.853], [1.397, 6.137, 8.516]], "N": [[10.268, 3.381, 8.045], [4.927, 8.713, 5.22], [2.785, 4.673, 8.187], [10.36, 7.037, 7.278], [1.136, 1.069, 1.579], [10.422, 2.847, 0.448], [4.175, 1.017, 6.089], [1.085, 7.342, 4.621]], "O": [[9.378, 1.825, 2.817], [2.536, 9.904, 4.729], [8.399, 3.922, 9.748], [4.499, 4.269, 2.643], [6.378, 7.118, 7.045], [6.563, 4.158, 0.987], [3.022, 2.392, 3.991], [5.355, 4.845, 7.797], [2.104, 6.758, 10.435], [8.471, 1.148, 8.732], [3.191, 7.08, 2.834], [9.328, 9.137, 9.059], [0.177, 5.26, 10.038], [4.183, 8.327, 7.838], [3.559, 10.423, 1.848], [7.772, 4.788, 7.02], [0.477, 0.48, 9.286], [8.35, 5.906, 1.025], [7.53, 3.022, 4.301], [3.995, 6.34, 6.17], [9.2, 6.216, 4.827], [1.256, 8.797, 8.285], [4.029, 3.715, 5.894], [1.429, 9.056, 2.567], [5.372, 7.736, 1.746], [8.673, 7.832, 2.707], [6.802, 6.449, 4.155], [4.385, 2.406, 8.478], [5.089, 0.447, 3.81], [7.582, 8.39, 0.392], [0.633, 4.93, 5.963], [10.472, 9.894, 4.325], [8.152, 8.673, 5.036], [4.955, 8.911, 10.2], [9.216, 0.298, 0.571], [4.258, 4.07, 10.516], [5.059, 2.033, 1.568], [6.514, 2.093, 6.88], [10.188, 7.607, 0.528], [1.713, 2.468, 6.334], [6.943, 5.966, 9.405], [2.306, 4.934, 3.981], [2.219, 3.54, 1.764], [0.854, 6.013, 2.133], [2.299, 2.54, 9.935], [8.328, 0.697, 4.953], [5.605, 0.024, 8.226], [3.159, 10.49, 8.878], [1.97, 9.388, 0.196], [9.831, 9.764, 6.726], [9.907, 2.789, 5.375], [6.176, 10.283, 1.517]], "Si": [[8.894, 2.144, 4.312], [0.032, 6.429, 5.753], [8.157, 7.322, 4.145], [9.405, 0.159, 9.483], [3.15, 2.37, 5.628], [5.192, 1.429, 7.496], [0.711, 6.396, 0.569], [3.952, 4.917, 7.008], [6.712, 5.704, 7.805], [4.134, 10.169, 5.025], [7.515, 5.002, 0.0], [5.082, 3.632, 1.251], [1.968, 10.21, 1.594], [9.174, 9.893, 5.284], [4.912, 7.676, 6.534], [10.243, 8.607, 7.813], [3.418, 3.492, 9.228], [1.499, 2.533, 0.745], [6.099, 8.814, 0.829], [4.497, 9.583, 8.786], [0.372, 3.408, 6.547], [4.969, 0.55, 2.165], [8.7, 7.483, 1.131], [3.012, 3.775, 3.136], [1.858, 6.378, 3.382], [10.009, 1.448, 1.374], [1.675, 9.995, 9.276], [10.054, 3.782, 9.632], [1.26, 9.022, 4.181]]}}, "structure_relaxed_by_dft": {"cubic_cell_side_angstrom": 10.566, "positions_angstrom": {"Mg": [[6.332, 1.605, 5.014], [3.518, 7.612, 0.921], [7.63, 4.837, 5.075], [5.02, 7.25, 3.61], [8.155, 2.832, 7.842], [1.388, 6.138, 8.505]], "N": [[10.257, 3.376, 8.038], [4.942, 8.721, 5.211], [2.785, 4.676, 8.169], [10.334, 7.025, 7.275], [1.134, 1.068, 1.58], [10.408, 2.845, 0.451], [4.178, 1.024, 6.088], [1.086, 7.336, 4.622]], "O": [[9.373, 1.82, 2.822], [2.539, 9.907, 4.725], [8.39, 3.921, 9.738], [4.499, 4.261, 2.647], [6.382, 7.125, 7.044], [6.56, 4.149, 0.985], [3.018, 2.383, 3.983], [5.351, 4.849, 7.784], [2.117, 6.748, 10.429], [8.444, 1.158, 8.748], [3.193, 7.068, 2.823], [9.304, 9.127, 9.057], [0.191, 5.25, 10.028], [4.181, 8.319, 7.829], [3.557, 10.403, 1.85], [7.767, 4.789, 7.017], [0.464, 0.475, 9.276], [8.355, 5.9, 1.026], [7.523, 3.027, 4.304], [4.011, 6.341, 6.137], [9.193, 6.203, 4.821], [1.243, 8.776, 8.291], [4.035, 3.719, 5.877], [1.421, 9.043, 2.571], [5.386, 7.717, 1.746], [8.677, 7.83, 2.707], [6.79, 6.448, 4.153], [4.387, 2.407, 8.482], [5.089, 0.46, 3.803], [7.587, 8.382, 0.385], [0.639, 4.925, 5.957], [10.467, 9.893, 4.334], [8.156, 8.661, 5.044], [4.954, 8.901, 10.195], [9.206, 0.288, 0.581], [4.254, 4.087, 10.507], [5.036, 2.026, 1.542], [6.516, 2.099, 6.878], [10.192, 7.603, 0.516], [1.718, 2.467, 6.325], [6.925, 5.967, 9.409], [2.3, 4.929, 3.982], [2.215, 3.544, 1.761], [0.841, 6.006, 2.138], [2.297, 2.548, 9.929], [8.32, 0.701, 4.959], [5.603, 0.024, 8.22], [3.149, 10.477, 8.869], [1.96, 9.379, 0.198], [9.825, 9.771, 6.736], [9.907, 2.786, 5.373], [6.176, 10.273, 1.518]], "Si": [[8.888, 2.147, 4.315], [0.031, 6.422, 5.751], [8.153, 7.316, 4.144], [9.385, 0.157, 9.482], [3.155, 2.37, 5.62], [5.193, 1.433, 7.496], [0.72, 6.387, 0.569], [3.949, 4.926, 6.988], [6.707, 5.71, 7.804], [4.139, 10.168, 5.022], [7.511, 4.998, 0.003], [5.074, 3.629, 1.246], [1.962, 10.197, 1.599], [9.168, 9.891, 5.29], [4.918, 7.682, 6.521], [10.222, 8.595, 7.812], [3.415, 3.502, 9.218], [1.493, 2.533, 0.746], [6.105, 8.804, 0.827], [4.493, 9.574, 8.78], [0.379, 3.407, 6.545], [4.961, 0.549, 2.16], [8.707, 7.48, 1.13], [3.006, 3.771, 3.135], [1.855, 6.375, 3.38], [10.0, 1.445, 1.376], [1.666, 9.981, 9.273], [10.045, 3.777, 9.625], [1.261, 9.016, 4.185]]}}, "run_times": ["melt and quench on the learned potential PET-MAD-S 1.6 (with VASP's single points, to correct its pressure), 6 runs (95 to 105 atoms): 6,697 to 7,212 s each on 4 vCPUs (AMD EPYC).", "r²SCAN+rVV10 relaxation in VASP, 6 runs (95 to 105 atoms): 218 to 471 s each on 16 vCPUs (AMD EPYC, Intel Xeon).", "r²SCAN response to a field in VASP, 4 runs (95 to 103 atoms): 877 to 2,992 s each on 16 vCPUs (AMD EPYC).", "r²SCAN response to a field in VASP (again, by damped steps, as the Born charges had missed their sum rule) (97 atoms): 1,327 s on 16 vCPUs (AMD EPYC).", "r²SCAN+rVV10 force constants in VASP, 4 runs (95 to 103 atoms): 429 to 968 s each on 16 vCPUs (AMD EPYC, Intel Xeon).", "r²SCAN+rVV10 elastic constants in VASP, 6 runs (95 to 105 atoms): 635 to 1,050 s each on 16 vCPUs (AMD EPYC, Intel Xeon).", "HSE06 levels in VASP, 4 runs (95 to 103 atoms): 118 to 178 s each on 16 vCPUs (AMD EPYC).", "r²SCAN optical spectrum in VASP, 4 runs (95 to 103 atoms): 334 to 599 s each on 16 vCPUs (AMD EPYC, Intel Xeon)."]}